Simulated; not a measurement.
{"material": "amorphous SiO₂/largely crystalline HfO₂ with an oxide layer of 75% W and 25% Ge", "family": "dipole layers between amorphous silica and largely crystalline hafnia", "design": {"dopant": "W", "codopant": "Ge", "share": 25}, "added_cations_1e14_per_cm2": {"Ge": 1.81, "W": 5.44}, "method": "Learned potentials made this structure. NEP89 quenched the two films, and PET-MAD relaxed them, and then, with every mass set to 25 u, melted the middle of the stack at 5000 K, held it at 3200 K for 4.5 ps, cooled it to 1400 K in 9 ps and then to 100 K, and relaxed it. r²SCAN at 500 eV (PAW, Γ point, dipole correction) then relaxed it for up to 12 steps, towards 0.12 eV/Å. Atoms tagged 0 stayed where the potentials put them, and those tagged 2 moved as one body. The undoped stacks' and crystalline oxides' values were calculated beforehand in the DFT code, with the same PAW files. A threshold shift is the vacuum step of a blank, which is the same stack with a layer of HfO₂, less this stack's.", "check_against_measurements": "This method missed its check: for six elements, differences between mean shifts were 0.32 V off, where 0.25 was allowed and predicting no change gives 0.44. That supports a large change's direction, and not its size. The other quantities are unchecked. No measured shift was compared for Ge. No measured shift was compared for W.", "limits": "There is no silicon channel, gate metal or fixed charge, and the layer was put at the interface by hand. The potentials have no explicit long-range electrostatics. PET-MAD's energies favour large dipoles more than r²SCAN's do, so it probably exaggerates differences between layers. The slab's free faces can set its gap. The melt's height is fixed by an assumed volume for each oxide, which the added thickness mostly repeats.", "note": "This is one small glass. Its step scatters from glass to glass by 0.6 to 1.2 V, depending on the layer, so only the mean of many is a prediction. A state's shares are as the DFT code divides it among the atoms, and another division would give other shares.", "zero_of_the_shifts": "The blank only adds HfO₂ to HfO₂, which should shift nothing, yet its vacuum step lies 0.26 ± 0.05 V from that of the stack with no layer, for an unknown cause. So the zero of these shifts is unsure by about that much, and those from the blank were mostly more negative than the measured ones.", "threshold_shift_of_all_cells_V": {"mean": -0.291, "standard_error": 0.09, "cells": 120, "mean_from_the_stack_with_no_layer": -0.028}, "r2SCAN": {"vacuum_step_hafnia_less_silica_eV": -0.79, "slab_gap_eV": 2.845, "highest_filled_state_shares": {"O": 0.95, "Si": 0.0, "Hf": 0.05, "W": 0.0, "Ge": 0.0}, "lowest_empty_state_shares": {"O": 0.37, "Si": 0.03, "Hf": 0.0, "W": 0.59, "Ge": 0.0}, "threshold_shift_V": -1.116, "largest_force_left_eV_per_angstrom": 0.117, "dopants": {"Ge": {"effective_coordination_number": 4.0, "oxygen_bond_angstrom": 1.753, "share_of_its_oxygens_on_Si": 0.57, "share_of_its_oxygens_on_Hf": 0.0}, "W": {"effective_coordination_number": 4.12, "oxygen_bond_angstrom": 1.804, "share_of_its_oxygens_on_Si": 0.26, "share_of_its_oxygens_on_Hf": 0.44}}, "Si_O_Si_bridges": 42, "oxygens_on_one_Si": 12, "O_O_bonds": 0}, "structure_from_the_learned_potentials": {"cell_angstrom": [10.5, 10.5, 30.0], "elements": "O O O O O Si O Si O O O O Si O Si O Si O Si O O O O Si O Si Si Si O Si O O O Si O Si Si O Si Si O O Si O O Si O Si O O O O O O O Si Si O O O O Si O O O O O O Si O O Si O Hf O O O O Hf Hf O O Hf O O Hf O O Hf O Hf O O O O O Hf O Hf O O O O O O O Hf O O O Hf Hf Hf O O Hf O Hf Hf O O O Hf Hf Hf O O O O O O Hf Hf Hf O O Hf O O O O O O Hf O W W O O Ge O O O O O W O W O Ge O O O O W O O W O O O O O O", "tags": "000101110101011001100000000101101110000000101101110011000101111110111101122221211211221121212222121122221221211221121212221111222112111211111212111111111111111111111111111111", "positions_angstrom": [[1.98, 3.914, 7.779], [7.871, 2.614, 7.897], [5.545, 5.747, 6.401], [4.605, 7.082, 8.982], [4.013, 0.08, 5.821], [9.076, 0.184, 11.233], [2.918, 5.634, 9.69], [8.214, 4.882, 11.329], [9.98, 6.447, 5.019], [4.19, 0.893, 14.615], [4.756, 4.007, 8.169], [2.236, 10.392, 13.204], [0.583, 4.335, 8.509], [5.774, 8.776, 10.552], [3.414, 7.135, 10.027], [0.914, 9.46, 8.758], [7.845, 2.907, 6.282], [5.053, 4.36, 10.762], [2.324, 10.084, 9.244], [8.814, 4.104, 5.761], [8.344, 1.584, 5.446], [6.611, 7.559, 8.078], [1.002, 4.284, 5.365], [5.262, 9.753, 6.437], [1.362, 9.98, 6.245], [8.335, 0.04, 5.969], [10.143, 5.045, 5.86], [3.605, 10.039, 13.997], [5.351, 8.254, 5.814], [2.388, 3.424, 11.781], [8.311, 0.676, 12.605], [2.798, 0.661, 8.072], [8.1, 6.44, 10.855], [5.138, 8.189, 11.978], [1.373, 2.233, 12.19], [9.176, 7.733, 5.658], [5.084, 4.227, 6.599], [10.095, 8.07, 6.954], [2.203, 3.553, 6.191], [0.196, 9.522, 7.31], [6.27, 3.27, 6.031], [4.989, 9.603, 8.024], [1.555, 0.638, 11.956], [9.394, 0.018, 7.224], [8.792, 1.254, 10.068], [3.926, 4.309, 9.566], [2.123, 1.965, 5.886], [0.434, 5.501, 11.45], [4.658, 9.389, 12.949], [2.857, 3.229, 10.223], [6.756, 10.362, 6.308], [8.835, 9.25, 5.04], [0.246, 7.123, 11.542], [3.873, 7.24, 11.58], [10.26, 2.956, 8.681], [2.582, 0.539, 6.473], [6.294, 7.138, 6.531], [2.893, 8.628, 9.692], [7.734, 7.048, 5.85], [1.736, 4.866, 12.134], [8.171, 3.838, 10.114], [4.599, 2.287, 15.311], [3.681, 3.304, 12.726], [9.632, 4.781, 12.111], [0.096, 0.029, 11.723], [10.331, 5.324, 7.462], [2.394, 0.439, 10.598], [0.452, 5.106, 9.895], [8.772, 2.635, 9.214], [5.982, 1.924, 11.729], [3.7, 4.014, 5.783], [5.557, 8.374, 8.972], [1.932, 2.294, 21.238], [1.829, 7.371, 23.453], [5.327, 0.688, 24.981], [0.079, 1.001, 23.154], [5.326, 3.495, 24.919], [1.598, 7.444, 21.238], [8.83, 2.121, 23.448], [8.584, 1.136, 19.689], [7.272, 0.841, 15.259], [1.827, 0.688, 24.976], [3.665, 4.006, 20.95], [7.044, 2.478, 19.194], [5.33, 8.748, 24.927], [5.33, 7.372, 23.457], [4.689, 4.688, 17.628], [6.726, 0.104, 19.958], [3.58, 10.036, 24.552], [8.938, 5.456, 17.214], [0.081, 10.038, 24.55], [7.295, 5.32, 19.661], [3.578, 1.002, 23.161], [8.829, 5.935, 24.978], [5.324, 5.934, 24.98], [7.083, 8.78, 22.976], [0.077, 1.422, 17.16], [0.079, 6.254, 23.159], [2.236, 1.161, 19.554], [9.803, 3.129, 16.514], [1.827, 5.934, 24.974], [3.578, 6.255, 23.158], [1.825, 3.495, 24.913], [7.078, 6.256, 23.165], [6.562, 8.276, 15.269], [3.572, 3.524, 22.963], [0.076, 4.784, 24.543], [6.13, 10.026, 17.489], [0.078, 8.775, 22.972], [0.649, 7.823, 15.666], [0.183, 3.532, 20.79], [3.575, 4.785, 24.545], [5.328, 2.12, 23.452], [8.774, 2.66, 21.253], [6.147, 7.22, 12.787], [7.08, 10.038, 24.557], [5.286, 2.459, 21.312], [1.828, 2.12, 23.445], [7.213, 8.931, 20.937], [1.832, 8.746, 24.922], [8.827, 3.496, 24.917], [0.074, 3.526, 22.96], [1.601, 6.284, 19.555], [5.514, 6.438, 19.69], [0.086, 8.762, 20.851], [2.017, 2.005, 17.679], [7.077, 3.529, 22.966], [7.079, 1.006, 23.167], [8.83, 8.747, 24.93], [1.133, 10.177, 20.061], [10.493, 7.645, 19.138], [7.077, 4.785, 24.55], [6.882, 3.641, 20.856], [5.484, 1.139, 18.67], [8.782, 7.558, 21.248], [8.834, 0.689, 24.978], [8.807, 6.536, 18.915], [5.398, 4.987, 21.194], [1.957, 4.777, 17.893], [1.213, 10.126, 17.102], [10.171, 5.16, 19.732], [3.587, 8.778, 22.971], [8.985, 10.136, 20.959], [8.83, 7.374, 23.458], [8.552, 3.177, 14.316], [8.571, 1.379, 14.306], [9.175, 4.643, 15.623], [3.913, 0.214, 19.308], [2.37, 7.57, 17.89], [9.074, 7.71, 11.604], [5.561, 7.696, 21.233], [8.4, 7.905, 17.193], [3.248, 9.019, 15.237], [5.422, 7.198, 17.617], [8.73, 7.987, 13.305], [6.676, 8.368, 17.127], [8.669, 9.184, 10.762], [5.532, 3.413, 12.385], [3.6, 5.868, 19.776], [7.337, 7.244, 14.073], [1.78, 4.757, 20.981], [7.056, 4.495, 12.39], [10.064, 0.85, 15.118], [7.78, 5.725, 14.779], [1.902, 8.595, 16.508], [5.628, 3.047, 14.272], [10.496, 2.14, 19.298], [3.286, 3.689, 17.456], [9.025, 0.506, 17.908], [0.098, 5.254, 14.956], [7.134, 7.9, 19.194], [3.31, 3.301, 15.602], [3.783, 2.883, 19.208], [5.011, 2.043, 16.868]]}, "structure_after_r2SCAN": {"cell_angstrom": [10.5, 10.5, 30.0], "elements": "O O O O O Si O Si O O O O Si O Si O Si O Si O O O O Si O Si Si Si O Si O O O Si O Si Si O Si Si O O Si O O Si O Si O O O O O O O Si Si O O O O Si O O O O O O Si O O Si O Hf O O O O Hf Hf O O Hf O O Hf O O Hf O Hf O O O O O Hf O Hf O O O O O O O Hf O O O Hf Hf Hf O O Hf O Hf Hf O O O Hf Hf Hf O O O O O O Hf Hf Hf O O Hf O O O O O O Hf O W W O O Ge O O O O O W O W O Ge O O O O W O O W O O O O O O", "tags": "000101110101011001100000000101101110000000101101110011000101111110111101122221211211221121212222121122221221211221121212221111222112111211111212111111111111111111111111111111", "positions_angstrom": [[1.98, 3.914, 7.779], [7.871, 2.614, 7.897], [5.545, 5.747, 6.401], [4.565, 7.135, 8.934], [4.013, 0.08, 5.821], [9.129, 0.222, 11.243], [2.924, 5.674, 9.69], [8.259, 4.914, 11.305], [9.98, 6.447, 5.019], [4.33, 0.917, 14.633], [4.756, 4.007, 8.169], [2.343, 10.512, 13.183], [0.583, 4.335, 8.509], [5.842, 8.769, 10.515], [3.428, 7.168, 10.04], [0.914, 9.46, 8.758], [7.845, 2.907, 6.282], [5.062, 4.432, 10.725], [2.317, 10.098, 9.256], [8.814, 4.104, 5.761], [8.344, 1.584, 5.446], [6.611, 7.559, 8.078], [1.002, 4.284, 5.365], [5.262, 9.753, 6.437], [1.362, 9.98, 6.245], [8.335, 0.04, 5.969], [10.143, 5.045, 5.86], [3.736, 10.121, 13.908], [5.351, 8.254, 5.814], [2.422, 3.436, 11.761], [8.4, 0.825, 12.582], [2.798, 0.661, 8.072], [8.161, 6.473, 10.835], [5.211, 8.226, 11.951], [1.361, 2.281, 12.152], [9.176, 7.733, 5.658], [5.084, 4.227, 6.599], [10.095, 8.07, 6.954], [2.203, 3.553, 6.191], [0.196, 9.522, 7.31], [6.27, 3.27, 6.031], [4.989, 9.603, 8.024], [1.586, 0.688, 11.943], [9.394, 0.018, 7.224], [8.84, 1.25, 10.041], [3.922, 4.348, 9.551], [2.123, 1.965, 5.886], [0.481, 5.51, 11.448], [4.757, 9.512, 12.818], [2.871, 3.258, 10.195], [6.756, 10.362, 6.308], [8.835, 9.25, 5.04], [0.299, 7.132, 11.524], [3.953, 7.258, 11.573], [10.26, 2.956, 8.681], [2.582, 0.539, 6.473], [6.294, 7.138, 6.531], [2.878, 8.661, 9.764], [7.734, 7.048, 5.85], [1.797, 4.887, 12.122], [8.193, 3.853, 10.102], [4.724, 2.364, 15.224], [3.744, 3.229, 12.648], [9.674, 4.784, 12.083], [0.15, 0.02, 11.732], [10.331, 5.324, 7.462], [2.403, 0.5, 10.573], [0.484, 5.106, 9.891], [8.777, 2.637, 9.214], [6.059, 1.975, 11.548], [3.7, 4.014, 5.783], [5.568, 8.384, 8.958], [2.289, 2.726, 21.089], [2.2, 7.844, 23.295], [5.697, 1.161, 24.823], [0.449, 1.474, 22.997], [5.696, 3.968, 24.761], [1.967, 7.891, 21.054], [9.2, 2.594, 23.29], [8.955, 1.584, 19.541], [7.491, 0.938, 15.289], [2.197, 1.161, 24.818], [4.025, 4.428, 20.776], [7.412, 2.926, 19.025], [5.701, 9.221, 24.769], [5.701, 7.845, 23.3], [4.899, 5.035, 17.094], [7.1, 0.57, 19.85], [3.95, 10.51, 24.394], [9.334, 5.795, 17.079], [0.451, 10.512, 24.393], [7.625, 5.765, 19.51], [3.949, 1.476, 23.003], [9.2, 6.409, 24.82], [5.695, 6.408, 24.823], [7.454, 9.253, 22.818], [0.424, 1.713, 17.01], [0.449, 6.728, 23.001], [2.596, 1.532, 19.464], [10.177, 3.436, 16.353], [2.198, 6.408, 24.816], [3.949, 6.728, 23.0], [2.196, 3.968, 24.756], [7.449, 6.729, 23.008], [6.684, 8.54, 15.195], [3.943, 3.998, 22.806], [0.447, 5.257, 24.385], [6.375, 10.386, 17.456], [0.449, 9.248, 22.815], [0.807, 7.875, 15.664], [0.536, 3.962, 20.627], [3.945, 5.258, 24.387], [5.698, 2.594, 23.294], [9.13, 3.114, 21.108], [6.208, 7.294, 12.803], [7.451, 10.511, 24.399], [5.657, 2.894, 21.108], [2.198, 2.593, 23.287], [7.592, 9.392, 20.793], [2.203, 9.219, 24.764], [9.198, 3.97, 24.759], [0.444, 3.999, 22.802], [1.948, 6.68, 19.42], [5.86, 6.898, 19.637], [0.429, 9.174, 20.676], [2.355, 2.207, 17.57], [7.447, 4.002, 22.808], [7.45, 1.479, 23.009], [9.201, 9.22, 24.772], [1.425, 10.567, 19.756], [10.822, 8.053, 18.965], [7.448, 5.259, 24.392], [7.255, 4.091, 20.696], [5.8, 1.58, 18.643], [9.152, 8.01, 21.098], [9.204, 1.162, 24.82], [9.147, 6.949, 18.723], [5.75, 5.418, 21.081], [2.245, 5.036, 17.788], [1.442, 10.368, 16.761], [10.508, 5.592, 19.599], [3.958, 9.252, 22.813], [9.36, 10.581, 20.804], [9.201, 7.847, 23.3], [8.611, 3.358, 14.358], [8.698, 1.566, 14.273], [9.378, 4.891, 15.521], [4.295, 0.624, 19.377], [2.692, 7.887, 17.791], [9.136, 7.738, 11.59], [5.911, 8.182, 21.12], [8.64, 8.245, 17.01], [3.406, 9.006, 15.055], [5.682, 7.575, 17.6], [8.813, 8.035, 13.284], [6.915, 8.742, 17.048], [8.705, 9.224, 10.781], [5.594, 3.424, 12.277], [3.976, 6.218, 19.573], [7.399, 7.376, 14.085], [2.139, 5.179, 20.836], [7.085, 4.546, 12.352], [10.26, 1.144, 14.994], [7.822, 5.869, 14.823], [2.076, 8.76, 16.362], [5.755, 3.038, 14.139], [10.83, 2.574, 19.148], [3.566, 3.975, 17.256], [9.365, 0.862, 17.79], [0.162, 5.518, 14.633], [7.481, 8.336, 19.068], [3.439, 3.383, 15.442], [4.163, 3.302, 19.011], [5.215, 2.291, 16.768]]}, "run_times": ["melt and quench of 2 cells with the learned potential PET-MAD, 64 runs (174 atoms): 2,269 to 6,109 s each on 4 vCPUs (AMD EPYC, Intel Xeon).", "r²SCAN relaxation, 127 runs (174 atoms): 127 to 1,361 s each on 16 vCPUs (AMD EPYC, Intel Xeon).", "HSE06 single point, 4 runs (174 atoms): 421 to 807 s each on 16 vCPUs (AMD EPYC, Intel Xeon)."]}